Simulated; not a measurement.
{"formula": "TbCu(SO4)(OH)3", "space_group": "Pnma", "property": "lattice thermal conductivity", "of": {"temperature_K": 300}, "method": {"name": "the phonons' Boltzmann equation with three-phonon, four-phonon and isotope scattering but none by spins, and wave-like tunnelling between branches, on forces from r²SCAN", "program": "Our DFT code, phono3py 4.13 and FourPhonon 1.3, with our own scripts for the force constants", "known_error": "In our tests near 300 K, some in PBEsol, crystals that were too anharmonic for this method or had imaginary modes came out at 0.3 to 4 times the measured value."}, "notes": ["The forces are those of the ferromagnetic state that was calculated, at 0 K. Heat that the spins carry is left out, and so is their scattering of phonons. That scattering would lower the lattice's part, above all where the spins are disordered. In our test at 300 K, MnF₂, MnO and MnTe, and NiO and Fe₂O₃ with a U, came out at 0.7 to 1.4 times their measured conductivities, but Cr₂O₃ at 3.4 times.", "An element's sites are numbered in the order in which the structure lists them.", "Wavevectors q are in the reciprocal axes of the conventional cell.", "Our tests of these vibrations against measurement had no crystal with a partly filled 4f shell in the core.", "The remaining notes are on the crystal's structure and ground state.", "Tb is calculated as trivalent, with its 4f electrons held in the core, so their moment and levels are left out. Its PAW file is pslibrary's, regenerated with an added f projector that was set by agreement with VASP.", "Tb's filled 4f level can really lie above the anions' bands, and narrow the gap greatly.", "r²SCAN can choose the wrong magnetic order, or give one to a crystal that really has none."], "caution": "Some of these results are doubtful; see the notes after them.", "structure": {"cell": {"a": 14.09, "b": 6.174, "c": 6.322}, "sites": [["Tb", "4c", 0.081, 0.25, 0.4356], ["Cu", "4a", 0, 0, 0], ["H", "4c", 0.1325, 0.25, -0.0414], ["H", "8d", 0.1012, 0.5719, 0.719], ["S", "4c", 0.3064, 0.25, 0.7312], ["O", "4c", 0.0801, 0.25, 0.0591], ["O", "4c", 0.2021, 0.25, 0.6988], ["O", "4c", 0.3575, 0.25, 0.5284], ["O", "8d", 0.0383, 0.512, 0.6999], ["O", "8d", 0.169, 0.5556, 0.3569]], "relaxed_in": "r²SCAN", "starting_structure": "a measured one from the Crystallography Open Database"}, "values": {"conductivity_W_per_m_K": null}, "ground_state": {"method": "r²SCAN", "program": "our DFT code", "energy_above_hull_meV_per_atom": 2, "magnetic_order_without_4f_moments": "ferromagnetic", "kind_of_order_is_decided_in_this_method": false}, "notes_on_the_results": {"notes": ["The conductivity isn't settled, since the calculation gives its phonons a mean width of 10.9% of their frequencies, which is too wide for the method, whose limit is 8%. That width may be the method's error, since the crystal has stiff bonds, with phonons up to 3734 cm⁻¹, and where such bonds swing, as in a molecular ion, this method can overstate four-phonon scattering. Without four-phonon scattering, whose calculated rates are unsure once they are so high, the mean width would be 2.2%. The fitted force constants give no imaginary phonon.", "The solution itself came to 1.27 W/(m K), as a mean over directions. That and the figures below may be far off, and count as no values. In our tests, crystals that were too anharmonic mostly came out at 0.4 to 0.9 times their measured conductivities, but CuI at 4 times. The force constants were fitted to the forces in 36 randomly displaced supercells, with Born charges found by perturbation theory in our DFT code with PBEsol+U, on the crystal as relaxed in that, with a U of 7 eV on Cu.", "By direction, the solution came to 1.18 W/(m K) along a, 1.34 along b and 1.30 along c. These values by direction aren't settled, since the mesh of phonons is too coarse for them.", "The heat capacity is 2.38 MJ/(m³ K). In displacements as large as classical thermal motion's, the cubic forces are 16% of the harmonic ones. The strongest bonds set that figure, which says little of a loosely held atom. Over all the modes, most of which carry little heat, the phonons' widths are on average 10.9% of their frequencies, and would be 2.2% without four-phonon scattering. Four-phonon collisions make 36% of the scattering of those that carry the heat.", "Half of the heat is carried by phonons below 55 cm⁻¹, and nine tenths below 257, in a spectrum that reaches 3734 and whose widest gap runs from 1212 to 3542. Half is carried by free paths of over 11 nm, in modes that hold 0.39% of the heat capacity. Half is carried by phonons that are faster than 2.5 km/s, and half by those that live longer than 3.1 ps. These medians follow whichever modes still carry the heat, so more scattering can raise them.", "By frequency, in steps of 50 cm⁻¹ from zero, the shares of the heat are 41, 33, 5, 7, 2, 2, 3 and 1%, with 4% above 400. By branch, counted from the lowest at each wavevector, the first 6 carry 12, 31, 2, 4, 14 and 1%, and the other 150 together 35%.", "These are the 8 modes with the largest shares of the heat on this mesh of 75 wavevectors, each with its number of equivalent wavevectors, its frequency, speed and lifetime, and their joint share: branch 5 at q = (0, 0, 1/5), ×2, 55 cm⁻¹, 4.1 km/s, 7.7 ps, 8.2%; branch 2 at q = (0, 1/5, 1/5), ×4, 46 cm⁻¹, 2.6 km/s, 10 ps, 7.1%; branch 2 at q = (0, 1/5, 0), ×2, 33 cm⁻¹, 3.0 km/s, 9.2 ps, 5.4%; branch 2 at q = (0, 0, 1/5), ×2, 31 cm⁻¹, 2.8 km/s, 10 ps, 5.0%; branch 7 at q = (1/3, 0, 1/5), ×4, 67 cm⁻¹, 3.8 km/s, 3.6 ps, 5.0%; branch 2 at q = (1/3, 0, 0), ×2, 23 cm⁻¹, 2.8 km/s, 12 ps, 4.3%; branch 5 at q = (0, 1/5, 0), ×2, 61 cm⁻¹, 4.8 km/s, 2.9 ps, 4.2%; branch 2 at q = (1/3, 0, 1/5), ×4, 36 cm⁻¹, 2.6 km/s, 5.2 ps, 3.5%. The modes nearest Γ also stand for the longer waves that the mesh misses, so their shares, and those of the lowest frequencies, depend on the mesh. The four-phonon rates are sampled at random, so the lifetime and share of a mode that is scattered mostly that way can be far off.", "It would be 60% higher without four-phonon scattering, 1% higher with one isotope of each element, and the same by relaxation times, which treat every collision as resisting the flow. Tunnelling between modes gives 47% of it, or 0.60 W/(m K), which is left out of the shares of the heat above. Our own correction for the longest sound waves, which phono3py's mesh samples poorly, gives 12% of the conductivity. In grains of 100 nm, whose walls scatter every phonon, it is 1.17 W/(m K), or 92% as much. That includes 0.60 W/(m K) of tunnelling, which was calculated again with the walls' scattering added to the modes' widths. Of the heat in those grains, tunnelling aside, half is carried below 59 cm⁻¹ and nine tenths below 308, and the lowest three branches carry 42%. Tunnelling isn't calculated again for the mean values without four-phonon scattering and with one isotope of each element, but is held at 0.60 W/(m K).", "By the fitted force constants, the lowest optical mode at Γ is 33 cm⁻¹, with 68% of its kinetic energy on O (53% on O5), 16% on Tb and 10% on Cu; and the lowest mode of the waves that double the cell, at q = (1/2, 0, 0), is 29 cm⁻¹, moving the atoms mostly along b, with 40% of its kinetic energy on Tb, 32% on O (14% on O5) and 20% on Cu. Under 40 cm⁻¹ the fit can be off by tens of cm⁻¹, and can hide a weak instability. A mode can be low because its atoms are heavy, so these shares needn't show which atom is held most loosely.", "At 300 K its phonons are strongly damped. Heat then also shifts their frequencies, which is left out, and can change the value by a third or more. The widths and the four-phonon share may be too high, and the conductivity too low, since the crystal has stiff bonds, with phonons up to 3734 cm⁻¹, and where such bonds swing, as in a molecular ion, this method can overstate four-phonon scattering. The 4f levels of Tb, which scatter phonons and hold heat in a real crystal, are left out. Hydrogen's zero-point motion is large, and its effect on the force constants is left out. In our test, r²SCAN gave LiH 1.5 times its measured conductivity, and NaH 3 times a pressed pellet's.", "A separate calculation of its harmonic spectrum, by frozen waves, found no imaginary mode at its own wavevectors.", "The remaining notes are on the crystal's structure and ground state.", "The magnetic order is undecided, since the lowest states are too close to rank with confidence.", "Without a U, the gap in r²SCAN of a compound with moments on an open d shell can be several times too narrow."]}, "run_times": {"this_property": ["Drawing of randomly displaced supercells: 5 s on 4 vCPUs (Intel Xeon).", "Our DFT code, r²SCAN single point, 40 runs (spin-polarised): from 52 s (208 atoms, 2 k-points) to 6.1 min (260 atoms, 2×2×2 k-mesh) on 16 vCPUs, summing to 96 min.", "Our DFT code, PBEsol+U single point, 2 runs (52 atoms, 18 k-points, spin-polarised): 39 s to 2.5 min each on 4 vCPUs.", "Our DFT code, PBEsol+U single point (52 atoms, 72 k-points, spin-polarised): 78 s on 16 vCPUs (Intel Xeon).", "Our DFT code, PBEsol+U search for the lowest filling of the orbitals (52 atoms, 9 k-points, spin-polarised, light settings): 2.4 min on 4 vCPUs (Intel Xeon).", "Our DFT code, PBEsol+U relaxation (52 atoms, 18 k-points, spin-polarised, 9 steps): 6.0 min on 16 vCPUs (Intel Xeon).", "Our DFT code, PBEsol+U single point with band energies, 3 runs (52 atoms, 72 k-points, spin-polarised): from 80 s (bands at 49 k-points) to 2.6 min (bands at 16 k-points) on 16 vCPUs, summing to 6.2 min.", "Our DFT code, PBEsol+U DFPT permittivity and Born charges with their ground state (52 atoms, 36 k-points, 144-point k-mesh for the field's response in a reduced basis, spin-polarised): 11 min on 32 vCPUs (Intel Xeon).", "phono3py and FourPhonon, phonon Boltzmann transport with three-phonon scattering and randomly sampled four-phonon processes, after a fit of force constants to given forces (52 atoms, 75 three-phonon q-points): 8.7 min on 16 vCPUs (Intel Xeon).", "Together these used 38 vCPU-hours."]}}